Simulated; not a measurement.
{"formula": "Hg2VO3(PO4)", "space_group": "Cm", "property": "electric field gradients and quadrupole couplings", "method": {"name": "r²SCAN", "program": "dft", "known_error": "These runs use's own PAW data, which differ from the ground state's."}, "notes": ["The gradients are for atoms at rest. Vzz is the tensor's principal value of largest size. A coupling is the size of eQVzz/h, for the isotope's tabulated quadrupole moment Q (Stone, IAEA, INDC(NDS)-0833, 2021). A site's number counts its element's sites in the structure's order.", "Spin–orbit coupling is left out, which can move the gradients at and beside Hg. In our tests it moved some heavy elements' by next to nothing, and Bi's in Bi₂Se₃ by over half.", "We haven't compared a gradient at Hg with measurement, so the known error doesn't cover it.", "The remaining notes are on the crystal's structure and ground state.", "In our tests on thirteen oxides of pentavalent V, the gap in r²SCAN was from 13% narrower than the measured one to 30% wider, and more often wider."], "caution": "Some of these results are doubtful; see the notes after them.", "structure": {"cell": {"a": 7.193, "b": 9.083, "c": 4.808, "beta": 103.36}, "sites": [["Hg", "4b", 0, 0.1968, 0], ["V", "2a", 0.3021, 0, 0.5783], ["P", "2a", 0.7286, 0, 0.4043], ["O", "2a", 0.1397, 0, 0.2608], ["O", "2a", 0.5347, 0, 0.5029], ["O", "2a", 0.8912, 0, 0.6736], ["O", "4b", 0.2338, 0.3597, 0.2282], ["O", "4b", 0.2761, 0.152, 0.7671]], "relaxed_in": "r²SCAN", "starting_structure": "a calculated one from the Open Quantum Materials Database"}, "values": {"sites": {"Hg": {"Vzz_1e21_V_per_m2": 19.5, "asymmetry": 0.51, "Vzz_axis": "at 90° to its shortest bond (to O)", "isotope": "201Hg", "quadrupole_coupling_size_MHz": 182, "highest_NQR_line_MHz": 94.9}, "V": {"Vzz_1e21_V_per_m2": 4.24, "asymmetry": 0.28, "isotope": "51V", "quadrupole_coupling_size_MHz": 5.33, "highest_NQR_line_MHz": 1.13}, "P": {"Vzz_1e21_V_per_m2": 3.94, "asymmetry": 0.09}, "O1": {"Vzz_1e21_V_per_m2": -4.14, "asymmetry": 0.16, "isotope": "17O", "quadrupole_coupling_size_MHz": 2.56, "highest_NQR_line_MHz": 0.764}, "O2": {"Vzz_1e21_V_per_m2": 10.2, "asymmetry": 0.04, "isotope": "17O", "quadrupole_coupling_size_MHz": 6.29, "highest_NQR_line_MHz": 1.89}, "O3": {"Vzz_1e21_V_per_m2": 8.67, "asymmetry": 0.63, "isotope": "17O", "quadrupole_coupling_size_MHz": 5.37, "highest_NQR_line_MHz": 1.51}, "O4": {"Vzz_1e21_V_per_m2": 9.0, "asymmetry": 0.89, "isotope": "17O", "quadrupole_coupling_size_MHz": 5.57, "highest_NQR_line_MHz": 1.5}, "O5": {"Vzz_1e21_V_per_m2": -5.59, "asymmetry": 0.87, "isotope": "17O", "quadrupole_coupling_size_MHz": 3.46, "highest_NQR_line_MHz": 0.934}}}, "ground_state": {"method": "r²SCAN", "program": "dft", "energy_above_hull_meV_per_atom": 13, "magnetic_order": "none"}, "notes_on_the_results": {"notes": ["Where the asymmetry is near 1, Vzz's sign and axis say little."]}, "run_times": {"this_property": ["r²SCAN single point with electric field gradients (11 atoms, 288 k-points): 50 s on 4 vCPUs (Intel Xeon)."]}}